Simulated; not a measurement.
{"formula": "Sr3Mn2RhO9", "space_group": "P-3m1", "property": "magnetic ground state among collinear orders", "method": {"name": "r²SCAN+U (U = 1.7 eV on Mn)", "program": "dft", "known_error": "On oxides and halides with a U in our tests, it told rightly whether a magnet has a net moment or is an antiferromagnet in 158 of 184, missed measured ordered moments by 0.3 μB on average, and gave an order to 10 of 11 that really have none. Its competing phases and elements may have used one too. Put on one zero, their energies agreed within 0.13 meV per atom in nine of ten, but about one magnetic run in fifty ended in another state."}, "notes": ["The moments are spins alone, and a site's is that within a sphere whose radius is about 0.4 of its atom's shortest bond. That holds only a third to three quarters of a 4d or 5d ion's spin.", "A label such as O2 counts that element's sites, in the structure's order.", "Moments that are too large can reverse the polarisation's sign, as they do in iron."], "caution": "Some of these results are doubtful; see the notes after them.", "structure": {"cell": {"a": 5.45, "c": 6.689}, "sites": [["Sr", "1a", 0, 0, 0], ["Sr", "2d", "1/3", "2/3", 0.3311], ["Mn", "2d", "1/3", "2/3", 0.8385], ["Rh", "1b", 0, 0, 0.5], ["O", "3e", 0.5, 0, 0], ["O", "6i", 0.1699, 0.8301, 0.6702]], "relaxed_in": "r²SCAN+U (U = 1.7 eV on Mn)", "starting_structure": "a calculated one from the Alexandria database"}, "values": {"magnetic_order": "ferromagnetic", "kind_of_order_is_decided_in_this_method": true, "net_moment_μB_per_formula_unit": 7.92, "magnetisation_T": 0.54, "site_moments_μB": {"Mn": 2.72, "Rh": 0.79, "O2": 0.11}, "spin_polarisation_at_fermi_level_percent": -45, "list_of_orders": [{"order": "parallel spins", "energy_meV_per_magnetic_atom": 0}, {"order": "Mn opposed to Rh (spins opposed in none of the Mn–Mn pairs at 3.82 Å and all of the Mn–Rh pairs at 3.89 Å) (0.6 μB on Rh)", "energy_meV_per_magnetic_atom": 13.2}, {"order": "spins opposed in 1/6 of the Mn–Mn pairs at 3.82 Å and 1/6 of the Mn–Rh pairs at 3.89 Å", "energy_meV_per_magnetic_atom": 21}, {"order": "spins opposed in all of the Mn–Mn pairs at 3.82 Å and all of the Mn–Rh pairs at 3.89 Å (0.5 μB on Rh)", "energy_meV_per_magnetic_atom": 74}]}, "ground_state": {"method": "r²SCAN+U", "program": "dft", "energy_above_hull_meV_per_atom": 56}, "notes_on_the_results": {"notes": ["By their coarse meshes of k-points, the list's energies can be several meV off.", "The polarisation is averaged over about 0.1 eV, and is negative since it favours the minority spin.", "The pairs that O bridges at over 140° are Mn–O–Mn at 3.82 Å (180°); and Mn–O–Rh at 3.88 Å (179°).", "This is the lowest state found from 12 collinear starts. The list's distances and energies, per Mn or Rh atom, are from rougher runs with fewer k-points, on the structure relaxed from parallel spins. The list leaves out further states, from +29 up.", "The electrons with a U may settle in several states, and this is the lowest that a search found in this cell.", "The crystal comes out as a metal with its U, which suits insulators: a U favours moments, and an order of charges or orbitals that would open a gap can be missed.", "The ground state leaves out spin–orbit coupling, which is strong on Rh, and can change or remove the moments, and with them the order and any gap."]}}